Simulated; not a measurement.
{"title": "NH₃(g) → NH₂* + H*, at an atom of a step's edge and a top atom bonded to it (bare C and bare Si) on otherwise H-covered 4H-SiC(0001) with bilayer steps", "sort": "dissociative adsorption", "process": "epitaxy on 4H-SiC from the vapour, or its doping, pretreatment or contamination", "equation": "NH₃(g) → NH₂* + H*", "surface": "H-covered 4H-SiC(0001) with bilayer steps: the face that ends in Si, with a strip of the top bilayer, four zigzag chains wide, that runs along ⟨11-20⟩ and repeats every eight. The slab is two atomic layers thinner between the strips. The site is at the edge that ends in atoms with one dangling bond each. At the other edge, a top atom of Si is bonded to the lower terrace, and one of C bears two H. The terraces are far narrower than an off-axis wafer's, and only one of the polytype's two sorts of bilayer is on top. Each dangling bond bears H, except at the reacting site. The site is an atom of a step's edge and a top atom bonded to it (C and Si), which are bare. What it costs to uncover a site isn't counted. In the equation, * marks a group on the surface.", "molecules": ["ammonia"], "series": [{"series": "dissociative adsorption, as the site changes (reaction: NH₃(g) → NH₂* + H*; crystal: 4H-SiC; face: (0001) with bilayer steps; cover of the other sites: H)", "what_changes": "the site", "here": "at an atom of a step's edge and a top atom bonded to it (bare C and bare Si)"}, {"series": "dissociative adsorption, as the reaction changes (crystal: 4H-SiC; face: (0001) with bilayer steps; cover of the other sites: H; at an atom of a step's edge and a top atom bonded to it (bare C and bare Si))", "what_changes": "the reaction", "here": "NH₃(g) → NH₂* + H*"}, {"series": "dissociative adsorption, as the face changes (reaction: NH₃(g) → NH₂* + H*; crystal: 4H-SiC; cover of the other sites: H; site: an atom of a step's edge and a top atom bonded to it)", "what_changes": "the face", "here": "(0001) with bilayer steps, at an atom of a step's edge and a top atom bonded to it (bare C and bare Si)"}], "method": {"slab": "The slab has 6 atomic layers, and was built at the bulk's r²SCAN+rVV10 lattice constants. Its lowest two layers are held, as is the underside's ending of H. The top's reconstruction and cover were chosen, and weren't tested against others. For this record DFT relaxed all but the 96 held atoms of the slab's 222 (Si₈₀C₈₀H₆₂), in a periodic cell of 12.30 by 21.30 Å at 90° (2.62 nm²) that is 22.5 Å high.", "dft": "Plane-wave PAW DFT in our DFT code, with a cutoff of 510 eV (around which the plane waves fade out), the single k-point (0.25, 0.25), Gaussian smearing of 0.02 eV and a dipole correction. Each gas is one molecule in a box, at the same cutoff. Structures were converged on r²SCAN+rVV10's own forces, to 0.03 eV/Å unless a doubt says otherwise, by our optimiser, in which a learned potential only chooses the next point. Each energy is then a single point with a search for lower electronic states, magnetic ones included. The values in HSE06-D3(BJ), rev-vdW-DF2, RPBE and ωB97M-V are such single points on r²SCAN+rVV10's structures, and not those methods' own minima or saddles. RPBE has no dispersion term, so can put a state that dispersion binds, as it does a large adsorbed molecule, far too high.", "search": "Paths were searched with the potential PET-MAD (PET-MAD-S 1.6, learned from r²SCAN without spin), with D3(BJ) added. From 2 choices of reacting atoms it relaxed 96 poses with the bonds half made, tried to climb from 5 of them to saddles, and drove the bonds from 10 other starts, and found 7 paths, repeats included. The choices were of these sorts: NH₂ goes to the C atom and H to the Si atom; NH₂ goes to the Si atom and H to the C atom. One of the lowest paths was then tried in DFT. Each saddle has a negative curvature in DFT, and was followed down on both sides. A lower path, or another reaction altogether, may exist. Any barrier between the gas and the path's start wasn't searched for in DFT.", "zero_point_terms": "They are harmonic, from the vibrations of 14 atoms at and around the reacting bonds, with all the others held. Each is for r²SCAN+rVV10's own states, and needn't suit a method whose value is between others.", "warnings": "The optimiser's points go through the program's interface for dynamics, which can warn of a trajectory's energy whenever the search jumps to an unrelated structure. A real change of electronic state at a given structure shows against its single point, and is then listed as a doubt."}, "known_errors": ["This sort of step missed our check against measurements. Against 3 measured activation energies of hydrides' and HCl's sticking on Si(001) and Ge(001), with zero-point terms added and the lowest of our mechanisms for each, r²SCAN+rVV10 was off by 0.33 eV on average (98% of their mean size), and too low in each. On the same structures the error was 0.26 eV (77%) in HSE06-D3(BJ), 0.21 eV (62%) in rev-vdW-DF2, 0.19 eV (57%) in RPBE. An apparent activation energy of sticking is only a rough measure of the saddle's energy from the gas.", "In 94 random steps of this kind, a second search with two to four times the tries found a path more than 0.1 eV lower, or one with no barrier, in 6, where barriers averaged 1.0 eV. Six slower ones hadn't ended, and neither search can find a mechanism that wasn't among its routes.", "On our structures, mostly of non-metals, VASP's single points repeated 133 of r²SCAN+rVV10's barriers to 0.008 eV on average (1% of their mean size), and 159 reaction energies to 0.012 eV (1%). A finer k-mesh moved such values by under 0.01 eV on average (under 1%), and by 0.17 eV at most.", "Energies are electronic ones, extrapolated to no smearing, with no zero-point, thermal or entropy terms and no spin–orbit coupling. They hold for this slab and coverage, and the slab's size wasn't varied for this case."], "reacting_bonds": {"site_and_mechanism": "NH₂ goes to the Si atom and H to the C atom", "bonds_to_form": ["N223–Si15", "H224–C30"], "bonds_to_break": ["N223–H224"]}, "outcome": "One saddle was found on the path.", "values": [{"quantity": "barrier", "definition": "The energy of the saddle less that of the path's start.", "eV": {"r²SCAN+rVV10": 0.72, "HSE06-D3(BJ)": 0.74, "rev-vdW-DF2": 0.68, "RPBE": 0.69, "ωB97M-V": 0.84}, "agreement": "The slab's 4 methods with dispersion span 0.16 eV, or 22% of r²SCAN+rVV10's value.", "zero_point_term_to_add_eV": {"r²SCAN+rVV10": -0.15}}, {"quantity": "saddle's energy from the gas", "definition": "The energy of the saddle less that of the reactants apart. It's negative where the saddle lies below the gas's level.", "eV": {"r²SCAN+rVV10": -1.15, "HSE06-D3(BJ)": -1.16, "rev-vdW-DF2": -1.01, "RPBE": -0.51, "ωB97M-V": -1.06}, "agreement": "The slab's 4 methods with dispersion agree on the sign, and span 0.15 eV, or 13% of r²SCAN+rVV10's value. RPBE, without dispersion, has the same sign as r²SCAN+rVV10.", "zero_point_term_to_add_eV": {"r²SCAN+rVV10": 0.0}}, {"quantity": "reverse barrier", "definition": "The energy of the saddle less that of the path's end.", "eV": {"r²SCAN+rVV10": 2.41, "HSE06-D3(BJ)": 2.4, "rev-vdW-DF2": 2.32, "RPBE": 2.32, "ωB97M-V": 2.58}, "agreement": "The slab's 4 methods with dispersion span 0.26 eV, or 11% of r²SCAN+rVV10's value.", "zero_point_term_to_add_eV": {"r²SCAN+rVV10": -0.08}}, {"quantity": "adsorption energy", "definition": "The energy of the path's start less that of the reactants apart. It's negative where the gas binds. In that state Si15–N223 formed already, though none of the step's bonds has parted. Only places near the reacting sites were searched.", "eV": {"r²SCAN+rVV10": -1.87, "HSE06-D3(BJ)": -1.9, "rev-vdW-DF2": -1.68, "RPBE": -1.2, "ωB97M-V": -1.9}, "agreement": "The slab's 4 methods with dispersion agree on the sign, and span 0.22 eV, or 12% of r²SCAN+rVV10's value. RPBE, without dispersion, has the same sign as r²SCAN+rVV10.", "zero_point_term_to_add_eV": {"r²SCAN+rVV10": 0.16}}, {"quantity": "reaction energy", "definition": "The energy of the path's end less that of the reactants apart. It's negative where the step releases energy. The product is the minimum in which this path ends, and may not be the lowest.", "eV": {"r²SCAN+rVV10": -3.56, "HSE06-D3(BJ)": -3.56, "rev-vdW-DF2": -3.33, "RPBE": -2.83, "ωB97M-V": -3.64}, "agreement": "The slab's 4 methods with dispersion agree on the sign, and span 0.31 eV, or 9% of r²SCAN+rVV10's value. RPBE, without dispersion, has the same sign as r²SCAN+rVV10.", "zero_point_term_to_add_eV": {"r²SCAN+rVV10": 0.09}}], "rate_constants": {"about": "log₁₀ of rates in s⁻¹ over one saddle at one site, by harmonic transition-state theory. Each takes its method's energies, and r²SCAN+rVV10's quantum vibrations of the atoms that the zero-point terms cover, with those under 50 cm⁻¹ raised to that. The spread is that of the methods with dispersion. It isn't the whole error, since tunnelling, other paths, anharmonic motion and the other atoms' entropy are left out. None is given where a barrier is too low for the theory, or from a molecule that the method binds by under 3kT. They haven't been checked against measurements, and aren't rates of growth or etching.", "tables": [{"of": "From the path's start over the saddle. The molecule can desorb instead, so this doesn't rank gases by how readily they react.", "rates": [{"celsius": 1100, "log10_per_second": {"r²SCAN+rVV10": 10.6, "HSE06-D3(BJ)": 10.6, "rev-vdW-DF2": 10.8, "RPBE": 10.7, "ωB97M-V": 10.2}, "spread_in_decades": 0.6}, {"celsius": 1350, "log10_per_second": {"r²SCAN+rVV10": 11.0, "HSE06-D3(BJ)": 10.9, "rev-vdW-DF2": 11.1, "RPBE": 11.1, "ωB97M-V": 10.6}, "spread_in_decades": 0.5}, {"celsius": 1600, "log10_per_second": {"r²SCAN+rVV10": 11.2, "HSE06-D3(BJ)": 11.2, "rev-vdW-DF2": 11.4, "RPBE": 11.3, "ωB97M-V": 10.9}, "spread_in_decades": 0.5}]}, {"of": "Backwards from the path's end over the saddle.", "rates": [{"celsius": 1100, "log10_per_second": {"r²SCAN+rVV10": 4.2, "HSE06-D3(BJ)": 4.2, "rev-vdW-DF2": 4.5, "RPBE": 4.5, "ωB97M-V": 3.5}, "spread_in_decades": 1.0}, {"celsius": 1350, "log10_per_second": {"r²SCAN+rVV10": 5.5, "HSE06-D3(BJ)": 5.5, "rev-vdW-DF2": 5.8, "RPBE": 5.8, "ωB97M-V": 5.0}, "spread_in_decades": 0.8}, {"celsius": 1600, "log10_per_second": {"r²SCAN+rVV10": 6.5, "HSE06-D3(BJ)": 6.5, "rev-vdW-DF2": 6.7, "RPBE": 6.7, "ωB97M-V": 6.0}, "spread_in_decades": 0.7}]}]}, "states": {"about": "All of these are r²SCAN+rVV10's, unless a key names another method. An atom's number is its place in the cell, and a bonded neighbour is any atom within about 1.3 times the sum of the covalent radii, which at a saddle can be a mere contact. Energies count from the surface before the step, with any arriving gas far away. An imaginary wavenumber is from DFT's curvature along a direction that the optimiser's model gave, so its size is a lower limit. Stiff vibrations are the harmonic ones above 1300 cm⁻¹, of the atoms around the reacting bonds alone. Bader's charges are left out where their basins were doubtful, and on a slab with covalent bonds between like atoms, where their signs can mislead. Löwdin's are on another scale, and are too positive by the electrons that their orbitals miss, as their mean shows. A slab's gap and edges are those of the whole thin slab at its k-points, surface states and underside included, so they aren't the material's own. Those points omit Γ, so they can overstate even the slab's gap, and serve only to compare states. Where a molecule has no bound empty level, its LUMO is a state of its box. The dipole is the whole cell's, and is positive where its positive end is on top.", "in_order": [{"state": "the surface before the step", "is": "a minimum", "stiff_vibrations_per_cm": [2165, 3042], "bonded_neighbours_Å": {"Si15": "C30 1.73, C31 1.83, C27 1.84", "C30": "Si15 1.73, Si14 1.83, Si46 1.84"}, "loewdin_charges_e": {"Si15": 1.16, "C30": -1.04, "mean of all atoms": 0.04}, "gap_eV": {"r²SCAN+rVV10": 2.05, "HSE06-D3(BJ)": 2.69}, "band_edges_from_the_vacuum_eV": {"r²SCAN+rVV10": {"highest_filled": -5.47, "lowest_empty": -3.43}, "HSE06-D3(BJ)": {"highest_filled": -5.84, "lowest_empty": -3.14}}, "dipole_e_Å": -2.35}, {"state": "the arriving gas", "is": "a molecule of NH₃", "lengths_Å": {"N223–H224": 1.01}, "stiff_vibrations_per_cm": [1670, 1671, 3473, 3592, 3595], "bonded_neighbours_Å": {"N223": "H224 1.01, H225 1.01, H226 1.01", "H224": "N223 1.01"}, "loewdin_charges_e": {"N223": -0.82, "H224": 0.33, "mean of all atoms": 0.04}, "homo_lumo_gap_eV": {"r²SCAN+rVV10": 6.23, "HSE06-D3(BJ)": 6.76}}, {"state": "the path's start", "is": "a minimum", "energy_eV": -1.87, "lengths_Å": {"N223–Si15": 1.93, "H224–C30": 2.95, "N223–H224": 1.02}, "stiff_vibrations_per_cm": [1315, 1628, 1630, 2075, 3013, 3376, 3470, 3514], "bonded_neighbours_Å": {"Si15": "C30 1.76, C31 1.86, C27 1.88, N223 1.93", "C30": "Si15 1.76, Si14 1.81, Si46 1.82", "N223": "H224 1.02, H225 1.02, H226 1.02, Si15 1.93", "H224": "N223 1.02"}, "loewdin_charges_e": {"Si15": 1.2, "C30": -1.11, "N223": -0.64, "H224": 0.38, "mean of all atoms": 0.04}, "gap_eV": {"r²SCAN+rVV10": 2.59, "HSE06-D3(BJ)": 3.19}, "dipole_e_Å": -1.65}, {"state": "the saddle", "is": "a saddle", "energy_eV": -1.15, "lengths_Å": {"N223–Si15": 1.84, "H224–C30": 1.59, "N223–H224": 1.28}, "angles_deg": {"H224–N223–Si15": 72, "N223–H224–C30": 126}, "imaginary_wavenumber_per_cm": 1454, "stiff_vibrations_per_cm": [1426, 1534, 1694, 2106, 3013, 3488, 3585], "bonded_neighbours_Å": {"Si15": "C30 1.81, C31 1.85, C27 1.86, N223 1.84, H224 1.89", "C30": "Si15 1.81, Si14 1.83, Si46 1.84", "N223": "H225 1.01, H226 1.01, H224 1.28, Si15 1.84", "H224": "N223 1.28, Si15 1.89"}, "loewdin_charges_e": {"Si15": 1.24, "C30": -1.09, "N223": -0.74, "H224": 0.31, "mean of all atoms": 0.04}, "gap_eV": {"r²SCAN+rVV10": 3.14, "HSE06-D3(BJ)": 3.75}, "dipole_e_Å": -1.92}, {"state": "the path's end", "is": "a minimum", "energy_eV": -3.56, "lengths_Å": {"N223–Si15": 1.72, "H224–C30": 1.1, "N223–H224": 3.01}, "stiff_vibrations_per_cm": [1576, 2152, 3014, 3015, 3545, 3634], "bonded_neighbours_Å": {"Si15": "N223 1.72, C31 1.87, C30 1.87, C27 1.90", "C30": "H224 1.10, Si14 1.87, Si15 1.87, Si46 1.88", "N223": "H226 1.01, H225 1.01, Si15 1.72", "H224": "C30 1.10"}, "loewdin_charges_e": {"Si15": 1.27, "C30": -0.96, "N223": -0.88, "H224": 0.21, "mean of all atoms": 0.04}, "gap_eV": {"r²SCAN+rVV10": 3.36, "HSE06-D3(BJ)": 3.98}, "dipole_e_Å": -2.24}]}, "structures": {"about": "Positions in Å of the reacting groups and the atoms that hold them, with the vacuum along +z. The slab is periodic in its plane, so two bonded atoms may be printed a cell apart. The minima and saddles are r²SCAN+rVV10's.", "the path's start": "Si14 3.13 8.82 12.72; Si15 6.08 8.82 12.59; C27 6.16 7.00 12.12; C30 4.61 9.66 12.12; C31 7.68 9.64 12.12; Si46 4.61 9.76 10.30; N223 6.14 8.74 14.51; H224 5.62 9.54 14.89; H225 7.09 8.77 14.87; H226 5.69 7.89 14.85", "the saddle": "Si14 3.11 8.79 12.71; Si15 6.12 8.78 12.61; C27 6.16 6.98 12.15; C30 4.61 9.65 12.12; C31 7.69 9.63 12.10; Si46 4.60 9.77 10.29; N223 5.87 9.37 14.33; H224 5.14 10.09 13.55; H225 6.65 9.77 14.84; H226 5.26 8.85 14.95", "the path's end": "Si14 3.07 8.77 12.74; Si15 6.15 8.79 12.77; C27 6.15 7.01 12.12; C30 4.61 9.63 12.12; C31 7.69 9.63 12.12; Si46 4.61 9.74 10.24; N223 6.16 8.96 14.48; H224 4.61 10.65 12.53; H225 7.01 8.75 15.00; H226 5.35 8.70 15.02"}, "run_times": ["relaxations with the learned potential PET-MAD and D3(BJ) (222 atoms): 56 s on 8 vCPUs (AMD EPYC).", "search for the step's paths with the learned potential PET-MAD and D3(BJ) (226 atoms): 6,648 s on 16 vCPUs (AMD EPYC).", "r²SCAN+rVV10 relaxation in our DFT code, with the learned potential PET-MAD choosing the steps, 3 runs (222 to 226 atoms): 125 to 157 s each on 16 vCPUs (AMD EPYC, Intel Xeon).", "r²SCAN+rVV10 single point in our DFT code, with a search for lower electronic states, 6 runs (222 to 226 atoms): 157 to 331 s each on 16 vCPUs (AMD EPYC, Intel Xeon).", "r²SCAN+rVV10 relaxation of a molecule in our DFT code, with the learned potential PET-MAD choosing the steps (4 atoms): 12 s on 8 vCPUs (AMD EPYC).", "r²SCAN+rVV10 single point of a molecule in our DFT code, with a search for lower electronic states (4 atoms): 13 s on 8 vCPUs (AMD EPYC).", "r²SCAN+rVV10 search for saddles and their ends in our DFT code, with the learned potential PET-MAD choosing the steps (226 atoms): 628 s on 16 vCPUs (Intel Xeon).", "rev-vdW-DF2 single point of a molecule in our DFT code, with a search for lower electronic states (4 atoms): 10 s on 8 vCPUs (AMD EPYC).", "RPBE single point of a molecule in our DFT code, with a search for lower electronic states (4 atoms): 6 s on 8 vCPUs (AMD EPYC).", "HSE06-D3(BJ) single point of a molecule in our DFT code, with a search for lower electronic states (4 atoms): 11 s on 8 vCPUs (AMD EPYC).", "ωB97M-V single point of a molecule in our DFT code, with a search for lower electronic states (4 atoms): 32 s on 8 vCPUs (AMD EPYC).", "rev-vdW-DF2 single point in our DFT code, with a search for lower electronic states (222 atoms): 130 s on 16 vCPUs (AMD EPYC).", "RPBE single point in our DFT code, with a search for lower electronic states (222 atoms): 99 s on 16 vCPUs (AMD EPYC).", "HSE06-D3(BJ) single point in our DFT code, with a search for lower electronic states (222 atoms): 28 s on one H200.", "ωB97M-V single point in our DFT code, with a search for lower electronic states (222 atoms): 86 s on one H200.", "rev-vdW-DF2 single points on 3 structures in our DFT code, with a search for lower electronic states (226 atoms): 411 s on 16 vCPUs (Intel Xeon).", "RPBE single points on 3 structures in our DFT code, with a search for lower electronic states (226 atoms): 391 s on 16 vCPUs (AMD EPYC).", "HSE06-D3(BJ) single points on 3 structures in our DFT code, with a search for lower electronic states (226 atoms): 67 s on one H200.", "ωB97M-V single points on 3 structures in our DFT code, with a search for lower electronic states (226 atoms): 227 s on one H200.", "r²SCAN+rVV10 force constants by finite differences in our DFT code, 4 runs (222 to 226 atoms): 1,096 to 1,693 s each on 16 vCPUs (AMD EPYC, Intel Xeon).", "r²SCAN+rVV10 force constants by finite differences in our DFT code (4 atoms): 40 s on 8 vCPUs (AMD EPYC)."]}